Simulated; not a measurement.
{"formula": "NiO2", "space_group": "P-3m1", "property": "point defect", "of": {"defect": "F on O's site"}, "method": {"name": "HSE06 supercell at one k-point, with the atoms held where r²SCAN+rVV10 left them after a search in PBEsol, and corrected for its size", "program": "VASP 6.6.1, with our DFT code for the band gap and the permittivities, and pydefect 0.10.1 for the correction"}, "notes": ["Charges from +1 to −1 were calculated, in a supercell of 72 atoms whose images lie 9.6 Å apart. There, at one mean-value k-point, away from Γ, VASP relaxed seven defect structures with PBEsol, and then, with r²SCAN+rVV10, the best at each charge that the defect held. A relaxation stops, often at its first step in the second functional, once it is predicted to gain under 4 meV more in the first or 8 meV in the second, and that gain is counted. One that runs out of steps may have up to 50 meV left. The size correction (after Kumagai and Oba) uses a static permittivity of 4.5 to 17.9 by axis.", "The host's Ni may turn high-spin beside a defect, which wasn't sought, so lower states may have been missed.", "The remaining notes are on the crystal's structure and ground state.", "The gap in r²SCAN+rVV10 is typically 20 to 30% too narrow, by our tests."], "caution": "Some of these results are doubtful; see the notes after them.", "structure": {"cell": {"a": 2.772, "c": 4.335}, "sites": [["Ni", "1a", 0, 0, 0], ["O", "2d", "1/3", "2/3", 0.2168]], "relaxed_in": "r²SCAN+rVV10", "starting_structure": "a guess, made by putting other elements into another crystal's structure, and relaxing or resizing it with learned potentials"}, "values": {"stable_charges": null, "transition_levels": null}, "ground_state": {"method": "r²SCAN+rVV10", "program": "our DFT code", "energy_above_hull_meV_per_atom": 19, "magnetic_order": "none"}, "notes_on_the_results": {"notes": ["VASP then ran HSE06 on three of the defect's structures and on the perfect cell, with the atoms held. Those are the states that were stable in r²SCAN or might become so, and the hybrid hasn't tested any other charge. The valence-band top is the perfect cell's highest level, moved by r²SCAN's step from its k-point to the true top, and the gap of 2.5 eV is HSE06's by our DFT code.", "Its levels in HSE06 aren't settled, since not every run finished soundly.", "Counting from the valence-band top, the study from r²SCAN+rVV10's energies, in the same gap, has (+1/0) at 1.48 eV.", "These further numbers aren't settled. By HSE06's own states, at +1 and 0, (+1/0) lies 1.09 eV above the valence-band top.", "The remaining notes are on the crystal's structure and ground state.", "The crystal's relaxation began in space group C2/m with 3 atoms in the primitive cell, and ended within 0.03 Å of the higher symmetry of space group P-3m1."], "on_the_method": {"known_error": "Twenty donors' levels were 0.13 eV from measured ones on average, but the eight deeper than 0.1 eV were 0.3 off and the worst 1.2."}}, "run_times": {"this_property": ["Our DFT code, r²SCAN single point, 2 runs (3 atoms): 4 s (288 k-points) and 8 s (1,296 k-points) on 4 vCPUs (AMD EPYC).", "Our DFT code, r²SCAN single point with band energies, 4 runs (3 atoms): from 4 s (288 k-points, bands at 54 k-points) to 8 s (288 k-points, bands at 518 k-points) on 4 vCPUs (AMD EPYC), summing to 23 s.", "Our DFT code, HSE06 single point with band energies (3 atoms, 600 k-points, bands at 7 k-points): 34 s on 16 vCPUs (AMD EPYC).", "Our DFT code, r²SCAN DFPT Γ-point phonons, permittivity and Born charges with their ground state (3 atoms, 726 k-points, 864-point k-mesh for the field's response in a reduced basis, 2,048-point k-mesh for the sum of the electric susceptibility): 57 s on 16 vCPUs (AMD EPYC).", "pydefect, finite-size charge corrections, 8 runs: 2 to 3 s each on 4 vCPUs (AMD EPYC), summing to 17 s.", "Its runs, timed or not, include those on the perfect crystal, and the semilocal search for the defect's structures."]}}